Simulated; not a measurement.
{"formula": "LaNiRhSb2", "space_group": "P4/nmm", "property": "magnetic moments under pressure", "method": {"name": "r²SCAN, from cells of slightly less and more volume with the shape and atoms relaxed, at 0 K", "program": "dft", "known_error": "In our tests of r²SCAN on three strongly magnetic metals, the net moment's fall with pressure was within 12% of the measured one in two of them, but three times too small in YFe₂, and in 29 crystals whose d ln m/d ln V was 1 or more, another meta-GGA found no magnetic order in half, and typically differed by a factor of two in the rest."}, "notes": ["The values leave out spin–orbit coupling.", "The remaining notes are on the crystal's structure and ground state.", "The magnetic orders were compared without spin–orbit coupling, which is strong on Rh, and can change which is lowest."], "caution": "The crystal's structure or ground state is in some doubt; see the notes after the results.", "values": {"log_moment_slope_with_log_volume": 2.43, "hydrostatic_bulk_modulus_GPa": 110}, "structure": {"origin_choice": 2, "cell": {"a": 4.524, "c": 10.209}, "sites": [["La", "2c", 0.25, 0.25, 0.2466], ["Ni", "2c", 0.25, 0.25, 0.6162], ["Rh", "2a", 0.75, 0.25, 0], ["Sb", "2b", 0.75, 0.25, 0.5], ["Sb", "2c", 0.25, 0.25, 0.8622]], "relaxed_in": "r²SCAN", "starting_structure": "a calculated one from the Open Quantum Materials Database"}, "ground_state": {"method": "r²SCAN", "program": "dft", "energy_above_hull_meV_per_atom": 0, "magnetic_order": "antiferromagnetic", "kind_of_order_is_decided_in_this_method": false}, "notes_on_the_results": {"notes": ["With 2% less and more volume (steps of 0.02 in ln V), and the shape and atoms relaxed, in the same magnetic order, the pressure changes by +2.32 and −2.10 GPa, which is a bulk modulus of 110 GPa. Each 1% of volume changes a by 0.35% and c by 0.30%.", "The integral of the spin density's size, which is 0.10 μB per atom, changes by −4.87% when squeezed and by +4.87% when stretched, so d ln m/d ln V is 2.43.", "The remaining notes are on the crystal's structure and ground state.", "The magnetic order is undecided, since the lowest states are too close to rank with confidence. DFT often gives a metal weak moments that the real one lacks, so this one's may not be real."]}, "run_times": {"this_property": ["r²SCAN relaxation in a fixed cell, 5 runs (20 atoms, 256 k-points, spin-polarised): from 54 s (1 step) to 1.9 min (4 steps) on 16 vCPUs (AMD EPYC), summing to 7.4 min."]}}